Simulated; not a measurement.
{"property": "core-level binding energies and their shifts (XPS)", "surface": "β-Si₃N₄(0001) with 6.0 NH₂ and 6.0 NH per nm²", "species": "What this step leaves on the surface.", "step": "First ligand exchange, on β-Si₃N₄(0001) with 6.0 NH₂ and 6.0 NH per nm²: Ru(EtCp)₂ binds at N–H and loses EtCp as EtCpH", "equation": "N–H* + Ru(EtCp)₂ → N–Ru(EtCp)* + EtCpH", "notation": "A star marks what is bound to the surface. EtCp is ethylcyclopentadienyl.", "molecules": ["Ru(EtCp)₂, bis(ethylcyclopentadienyl)ruthenium", "EtCpH, 1-ethylcyclopentadiene"], "structure_from": "r²SCAN+rVV10 in our DFT code relaxed it, after a search with a learned potential. In that functional the step's energy is +1.92 eV, where a negative one is downhill. That doesn't show that the step occurs, and the product may have lower forms.", "series": ["Core levels after a step on several surfaces: Ru(EtCp)₂ binds at X–H and loses EtCp as EtCpH, changing the surface", "Core levels after a step on β-Si₃N₄(0001) with 6.0 NH₂ and 6.0 NH per nm²: M(EtCp)₂ binds at N–H and loses EtCp as EtCpH, changing the central atom M", "Core levels after a step on β-Si₃N₄(0001) with 6.0 NH₂ and 6.0 NH per nm²: RuL₂ binds at N–H and loses L as HL, changing the ligand L"], "slab": "The slab was cut from the bulk crystal, with five atomic planes. Its lowest layers are held at the bulk's places, and their cut bonds are capped with H. Its top was annealed with the learned potential PET-MAD-S 1.6, and r²SCAN+rVV10 then chose among several forms. Here its cell has 45 Si, 69 N, 53 H, Ru and 7 C in all, on 1.50 nm², which makes 0.67 of the added species per nm². The crystal's own narrow channels run straight through the slab, to its held back.", "definition": "A binding energy is the energy that takes one electron out of that atom's core shell, with the other electrons relaxed and the nuclei held, as in the main line of an X-ray photoelectron spectrum (XPS). It counts from the clean face's vacuum level, with the substrate's own lines held where they are on the clean face, as spectra are aligned in practice. A measured spectrum counts from the sample's Fermi level, and so lies several eV lower, so it's the distances between the lines here, the substrate's included, that compare with one. A shift is this line less the other, so that a positive one is a higher binding energy. Its initial-state part is the change in the depth of the shell's Kohn–Sham level without a hole, and its final-state part is the rest, which is negative where the hole is better screened. Satellites, multiplets and vibrations are left out.", "method": "Plane-wave PAW DFT in VASP 6.6.1, in r²SCAN, HSE06 and PBEsol, all on that one structure, with a cutoff of 450 eV, real-space projectors, Gaussian smearing of 0.05 eV, the Γ point, and the Coulomb kernel cut off across the vacuum. The PAW files are Si_GW, N_GW, H, Ru and C. Each energy is the difference of two self-consistent total energies, with and without the hole (ΔSCF). The hole is spherical and has no spin, and the rest of the core is frozen. The runs have no spin. The electron leaves the slab. Our own classical correction turns the thin slab, with a hole in every cell, into a thick solid with one hole. It treats the hole as a charge in a layered dielectric (after Komsa and Pasquarello, Phys. Rev. Lett. 110, 095505, 2013), whose permittivity is the slab's own answer to a field in r²SCAN. With a hole the bands' fillings are held, with few or no empty bands, so VASP's warnings of too few bands and of their order are expected. The energy is minimised until a step gains under 3 meV, or for at most 16 steps (twice, if those still gain over 30), in PBEsol from the ground state's orbitals, and then in each other functional from the last one's. That aims at the state which grows out of the ground state, though where the hole pulls an empty level down, electrons can drift into it. Charges are Bader's, from critic2, and count the hole's own. They're only a rough guide to a shift, since a hole makes its atom's basin swell, and the border between two atoms of one element moves easily. So a species' gain of Bader electrons overstates what the hole draws from the slab, most of all where its atom is bonded to the surface. A bond here is a distance within about 0.4 Å of the sum of two covalent radii.", "scale": "The calculation gives only differences, so each functional is made to match one measured line of each element, which no shift depends on: Ru 3d5/2 at 280 eV from the Fermi level in ruthenium (as given by the X-Ray Data Booklet), with HSE06 made to match r²SCAN on RuCp2 gas instead; C 1s at 290.84 eV in CH4 gas (as given by Wang and Chong, 2025); N 1s at 405.52 eV in NH3 gas (as given by Jana and Herbert, 2023); Si 2p3/2 at 107.1 eV in SiH4 gas (our estimate from the 107.3 eV that Ozaki et al., 2016 give for Si 2p, which we take for the doublet's centre). ", "known_errors": "Our lab check was on OH, water and small molecules on oxides, half of them on TiO₂. r²SCAN missed 14 measured shifts between two lines of one element in one sample by 0.30 eV on average, or 11% of their mean size (HSE06 by 0.31 eV and PBEsol by 0.29 eV), and by 1.1 at most, and had the right sign in 14 of the 14 of 0.2 eV or more. It missed 4 distances between lines of unlike elements by 0.34 eV on average, or 0.16% (HSE06 by 0.26 eV and PBEsol by 0.53 eV), and by 0.5 at most. That met our own marks. It had no case like this one, with such a species on this sort of substrate, so these values' errors may be larger. A transition metal's own line in a compound is less sure: r²SCAN missed 6 measured shifts of Ti, Cr, Fe and Co between gases by 0.45 eV on average, or 18% (HSE06 by 0.30 eV). The scale of Ru is set in a metallic crystal, and carries over to other materials less well. On such scales r²SCAN's binding energies of gases were off from measurements by -0.1 to +0.1 eV for Sn, -1.2 to -0.3 eV for Ti, -1.1 to -0.3 eV for Cr, +0.3 to +0.4 eV for Fe and +0.2 to +0.9 eV for Co (at most 0.3%), and no other element was tested. A distance between such a line and another element's has that error too, and shifts between like compounds should be surer. On the molecules by which we chose the PAW files, r²SCAN's shifts differed on average from those of all-electron PySCF, whose whole core relaxes, by 0.34 eV for Ru (5%; 3 molecules; 0.07 eV in the final-state part alone), 0.05 eV for C (1%; 10 molecules; 0.03 eV in the final-state part alone), 0.04 eV for N (1%; 8 molecules; 0.02 eV in the final-state part alone) and 0.18 eV for Si (7%; 6 molecules; 0.11 eV in the final-state part alone). In tests on a few insulators and semiconductors, a line moved by 0.03 eV on average and 0.16 at most with the holes twice as far apart, at the same coverage (21 holes, in PBEsol); by 0.03 eV on average and 0.10 at most with a thicker slab (9 holes, in PBEsol); by 0.01 eV on average and 0.08 at most with a finer k-mesh (15 holes, in PBEsol); by 0.03 eV on average and 0.13 at most with a cutoff of 600 eV and exact projectors (9 holes, in r²SCAN). Between our thin slabs of one compound, the distance of the substrate's own lines from each other varies by up to about 0.4 eV (0.7 in SrTiO₃). No shift of a surface species from a free molecule was checked against measurements, and such a one also has the error of the face's vacuum level. The lines are for this coverage, and include the field of the species in the other cells. In three PBEsol tests outside metals, a quarter of the coverage moved a line by 0.14 to 0.37 eV, or 14 to 27% of the species' change to the vacuum level. A line also depends on its structure: bonds 0.02 Å shorter moved one molecule's Hf 4f by 0.22 eV.", "substrate": {"about": "Its own lines are of a hole on one atom near the clean slab's middle, which is only 4 Å under its outermost atoms, moved by their initial-state shifts to the mean of that element's atoms there.", "binding_energy_eV": {"Si 2p3/2": {"r²SCAN": 104.67, "HSE06": 104.68, "PBEsol": 104.55}, "N 1s": {"r²SCAN": 400.42, "HSE06": 400.44, "PBEsol": 400.55}}, "standard_deviation_of_those_atoms'_levels_in_r²SCAN_eV": {"Si": 0.05, "N": 0.1}, "electronic_permittivity_in_the_slab's_middle_in_r²SCAN": 4.1, "change_of_the_vacuum_level_from_the_clean_face's_in_r²SCAN_eV": 0.29}, "lines": [{"line": "Ru 3d5/2", "atom": "Ru1", "which_is": "Ru in C7H9Ru, bonded to 5 C, and to 2 N of the surface", "atoms_like_it_with_itself": 1, "bond_lengths_ang": {"C": [2.09, 2.1, 2.12, 2.17, 2.21], "surface N": [1.94, 2.51]}, "height_over_the_clean_face's_outermost_heavy_atom_ang": 1.3, "binding_energy_eV": {"r²SCAN": 284.23, "HSE06": 284.34, "PBEsol": 284.07}, "shifts": [{"from": "free Ru(EtCp)2's Ru bonded to 10 C", "eV": {"r²SCAN": -1.25, "HSE06": -1.15, "PBEsol": -1.35}, "initial-state_part_in_r²SCAN_eV": -0.4, "final-state_part_in_r²SCAN_eV": -0.85}], "in_r²SCAN": {"bader_charge_without_and_with_the_hole_e": [0.67, 0.49], "species'_gain_of_bader_electrons_with_the_hole": 0.48, "correction_for_the_hole's_images_already_included_eV": 2.35}}, {"line": "C 1s", "atom": "C2", "which_is": "C in C7H9Ru, bonded to H, 2 C and Ru", "atoms_like_it_with_itself": 4, "bond_lengths_ang": {"H": [1.08], "C": [1.42, 1.45], "Ru": [2.17]}, "height_over_the_clean_face's_outermost_heavy_atom_ang": 2.9, "binding_energy_eV": {"r²SCAN": 288.61, "HSE06": 288.77, "PBEsol": 288.68}, "shifts": [{"from": "free Ru(EtCp)2's C bonded to H, 2 C and Ru (the mean of 4 such atoms, at 289.77 eV in r²SCAN)", "eV": {"r²SCAN": -1.15, "HSE06": -1.08, "PBEsol": -1.22}, "initial-state_part_in_r²SCAN_eV": -0.29, "final-state_part_in_r²SCAN_eV": -0.86}], "in_r²SCAN": {"bader_charge_without_and_with_the_hole_e": [-0.15, -1.22], "species'_gain_of_bader_electrons_with_the_hole": 0.3, "range_of_the_like_atoms'_initial-state_shifts_from_this_one_eV": [-0.02, 0.2], "correction_for_the_hole's_images_already_included_eV": 2.41}}, {"line": "C 1s", "atom": "C3", "which_is": "C in C7H9Ru, bonded to 3 C and Ru", "atoms_like_it_with_itself": 1, "bond_lengths_ang": {"C": [1.43, 1.45, 1.5], "Ru": [2.1]}, "height_over_the_clean_face's_outermost_heavy_atom_ang": 3.1, "binding_energy_eV": {"r²SCAN": 288.99, "HSE06": 289.15, "PBEsol": 289.08}, "shifts": [{"from": "free Ru(EtCp)2's C bonded to 3 C and Ru", "eV": {"r²SCAN": -0.96, "HSE06": -0.91, "PBEsol": -1.04}, "initial-state_part_in_r²SCAN_eV": -0.19, "final-state_part_in_r²SCAN_eV": -0.77}], "in_r²SCAN": {"bader_charge_without_and_with_the_hole_e": [-0.08, -1.16], "species'_gain_of_bader_electrons_with_the_hole": 0.28, "correction_for_the_hole's_images_already_included_eV": 2.42}}, {"line": "C 1s", "atom": "C4", "which_is": "C in C7H9Ru, bonded to 3 H and C", "atoms_like_it_with_itself": 1, "bond_lengths_ang": {"H": [1.09, 1.09, 1.09], "C": [1.52]}, "height_over_the_clean_face's_outermost_heavy_atom_ang": 2.6, "binding_energy_eV": {"r²SCAN": 289.04, "HSE06": 289.08, "PBEsol": 289.0}, "shifts": [{"from": "free Ru(EtCp)2's C bonded to 3 H and C", "eV": {"r²SCAN": -1.24, "HSE06": -1.21, "PBEsol": -1.29}, "initial-state_part_in_r²SCAN_eV": -0.41, "final-state_part_in_r²SCAN_eV": -0.83}], "in_r²SCAN": {"bader_charge_without_and_with_the_hole_e": [0.02, -1.12], "species'_gain_of_bader_electrons_with_the_hole": 0.1, "correction_for_the_hole's_images_already_included_eV": 2.48}}, {"line": "C 1s", "atom": "C5", "which_is": "C in C7H9Ru, bonded to 2 H and 2 C", "atoms_like_it_with_itself": 1, "bond_lengths_ang": {"H": [1.1, 1.1], "C": [1.5, 1.52]}, "height_over_the_clean_face's_outermost_heavy_atom_ang": 3.2, "binding_energy_eV": {"r²SCAN": 289.38, "HSE06": 289.45, "PBEsol": 289.36}, "shifts": [{"from": "free Ru(EtCp)2's C bonded to 2 H and 2 C", "eV": {"r²SCAN": -1.06, "HSE06": -1.02, "PBEsol": -1.11}, "initial-state_part_in_r²SCAN_eV": -0.29, "final-state_part_in_r²SCAN_eV": -0.77}], "in_r²SCAN": {"bader_charge_without_and_with_the_hole_e": [0.1, -1.09], "species'_gain_of_bader_electrons_with_the_hole": 0.16, "correction_for_the_hole's_images_already_included_eV": 2.51}}, {"line": "N 1s", "atom": "N6", "which_is": "surface N bonded to H and Si, and to Ru of the species", "atoms_like_it_with_itself": 1, "bond_lengths_ang": {"H": [1.01], "Si": [1.7], "species Ru": [1.94]}, "hydrogen_bonds": ["accepted from N, 2.37 Å from the H"], "height_over_the_clean_face's_outermost_heavy_atom_ang": 0.0, "binding_energy_eV": {"r²SCAN": 400.58, "HSE06": 400.57, "PBEsol": 400.82}, "shifts": [{"from": "the substrate's own line", "eV": {"r²SCAN": 0.16, "HSE06": 0.13, "PBEsol": 0.27}, "initial-state_part_in_r²SCAN_eV": 0.48, "final-state_part_in_r²SCAN_eV": -0.32}], "in_r²SCAN": {"bader_charge_without_and_with_the_hole_e": [-1.6, -1.39], "correction_for_the_hole's_images_already_included_eV": 2.23}}, {"line": "N 1s", "atom": "N7", "which_is": "surface N bonded to 3 Si, and to Ru of the species", "atoms_like_it_with_itself": 1, "bond_lengths_ang": {"Si": [1.77, 1.77, 1.78], "species Ru": [2.51]}, "height_over_the_clean_face's_outermost_heavy_atom_ang": -1.1, "binding_energy_eV": {"r²SCAN": 400.92, "HSE06": 400.99, "PBEsol": 401.1}, "shifts": [{"from": "the substrate's own line", "eV": {"r²SCAN": 0.5, "HSE06": 0.55, "PBEsol": 0.55}, "initial-state_part_in_r²SCAN_eV": 0.64, "final-state_part_in_r²SCAN_eV": -0.14}], "in_r²SCAN": {"bader_charge_without_and_with_the_hole_e": [-2.24, -1.71], "correction_for_the_hole's_images_already_included_eV": 2.1}}], "agreement_of_the_functionals": {"shifts_whose_sign_they_agree_on": 7, "shifts_whose_sign_they_disagree_on": 0, "their_mean_span": "0.12 eV, or 13% of the shifts' mean size"}, "clean_face's_top_atoms'_binding_energies_in_r²SCAN_eV": ["N bonded to 2 H and Si, 0.0 Å deep: 402.16", "N bonded to H and 2 Si, 1.5 Å deep: 400.95", "N bonded to 3 Si, 1.2 Å deep: 400.59", "N bonded to 3 Si, 2.9 Å deep: 400.64"], "structure": {"about": "In Å, with z along the outward normal. The atoms with lines are numbered, and the rest of the species and the slab's nearest atoms follow.", "cell_ang": [[13.158, 0.0, 0.0], [-6.579, 11.395, 0.0], [0.0, 0.0, 23.0]], "atoms": ["Ru1 0.00 0.00 0.00", "C2 1.15 0.90 1.61", "C3 0.93 -0.52 1.81", "C4 1.70 -2.90 1.37", "C5 2.02 -1.54 1.96", "N6 -0.25 -1.48 -1.23", "N7 -0.05 0.87 -2.36", "C -0.49 -0.72 1.90", "C -0.10 1.56 1.57", "C -1.12 0.56 1.71", "H -1.00 -1.65 2.07", "H 2.92 -1.14 1.50", "H 2.24 -1.64 3.03", "H 0.79 -3.33 1.80", "H 2.52 -3.60 1.55", "H 1.55 -2.83 0.29", "H 2.12 1.36 1.55", "H -0.26 2.62 1.42", "H -2.19 0.75 1.71", "H -0.48 -2.44 -1.02", "Si -0.73 -0.74 -2.69", "Si 1.67 1.14 -2.67", "Si -1.12 2.26 -2.65", "H 1.75 1.77 -0.46", "H 1.94 -1.07 -2.07", "H -1.71 1.91 -0.42", "N 2.15 2.10 -1.33", "N -2.16 2.23 -1.28", "N 2.31 -0.44 -2.77", "N -2.41 -0.48 -2.79", "N -0.06 3.60 -2.77", "H 0.66 -3.99 -2.07", "H 3.82 -0.85 -1.12", "H 0.70 3.56 -2.09", "H -2.76 0.16 -2.08", "H 4.96 -1.85 -0.42", "N -0.29 -1.52 -4.16", "N -0.08 -3.97 -2.77", "N -2.02 2.30 -4.13", "N 2.15 1.90 -4.15", "H 3.14 2.29 -1.24", "H 1.64 -5.86 -0.42", "N -0.06 0.90 -5.55"]}, "run_times": ["the ground state of a slab in VASP, in PBEsol and then r²SCAN and then HSE06, with its answer to a field (175 atoms): 2,182 s on 16 vCPUs (AMD EPYC).", "a core hole of a slab in VASP, in PBEsol and then r²SCAN and then HSE06, 7 runs (175 atoms): 696 to 1,275 s each on 16 vCPUs (AMD EPYC, Intel Xeon)."]}